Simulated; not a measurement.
{"material": "Dy on AlSb(001)", "family": "semiconductors under one contact", "design": {"semiconductor": "AlSb", "face": "(001)", "contact": "Dy"}, "name": "Dy on AlSb(001)", "semiconductor": "AlSb", "semiconductor_face": "(001)", "contact": "Dy", "contact_structure": "hcp", "contact_space_group": "P6_3/mmc", "spin": "none, so any magnetic order is left out", "terminating_element": null, "segregated_element": null, "method": "Periodic cells of alternating semiconductor and contact, each with two interfaces and its own orientation of the contact, which takes the strain. The learned potential PET-MAD chose each cell's endings and arrangement. Our DFT code then relaxed all but the semiconductor's middle in r²SCAN (PAW, 480 eV). A barrier joins r²SCAN's Fermi level to the bulk's HSE06 band edges through the electrostatic potential in that middle, with spin–orbit coupling in the valence edge. It and the interface energy are means of the cell's two interfaces. The interface energy is against the bulk semiconductor and the strained contact, whose strain energy is the learned potential's, at the chemical potentials given, and against the pure element for any added atoms. A relaxation has settled once its forces are under 0.12 eV/Å and the next step promises under 0.03 eV, or once they are under 0.35 eV/Å and two steps have gained under 0.03 eV.", "check_against_measurements": {"summary": "The calculated electron barriers were compared with 84 published values, for cleanly laid metals and a few silicides on 16 semiconductors, and their difference between two semiconductors under one contact was 0.42 eV off (root mean square), or 0.38 eV without two partly finished cases. Diamond, SiC, GaN and ZnO were then set aside, as their barriers had been 0.6 to 1.2 eV off in separate checks of changing the contact, and on the other eleven it was 0.30 eV off, against 0.58 eV for predicting none, with barriers that were 0.16 eV too low on average, and nearly 0.4 eV on ZnS, ZnTe and CdTe. The difference between two contacts on one III–V crystal was worse than predicting none, and so was that between two nitrides or other such compounds on Si or Ge. On Ge, counting a later comparison, six of the seven contacts that were calculated under 0.35 eV measure 0.49 to 0.60. The ordered alloys, InAs, GaSb, AlSb, AlP, BP, BAs, BeTe, CdSe, the polar faces of CdS, compound contacts on any of these but Si and Ge, hole barriers, interface energies and the effect of changing the face are unchecked.", "properties": {"electron barrier": {"bar": "missed, with an error in a change of 0.42 eV, against a bar of 0.40 and 1.50 for predicting no change, once two partly finished cases are counted", "least_change_taken_as_resolved": "0.45 eV"}}, "failed": {"a barrier's change between two contacts on one III–V crystal": "an error in a change of 0.22 eV, against a bar of 0.40 and 0.17 for predicting no change", "a barrier's change between two nitrides or other such compounds on Si or Ge": "an error in a change of 0.36 eV, against a bar of 0.40 and 0.26 for predicting no change"}}, "known_limit": "Where our DFT code holds a lanthanide's 4f shell in the core, it uses pslibrary's PAW files with an added f projector. That projector was set by agreement with VASP, so a repeat in VASP isn't wholly independent.", "notes": ["the 4f electrons of Dy are held in the core, as for a trivalent atom", "every interface is clean and at 0 K; the search lets the outer 3 to 4 Å of each crystal mix, which for a reactive metal can take up most or all of the contact, as that may be only 11 Å thick", "the search is short and can miss the lowest arrangement, and the barriers have no image lowering or band bending", "the k-mesh is shifted to leave out the zone's centre, so states at a band's very edge aren't sampled; a negative barrier means that the Fermi level lies in the band, and its size is rough", "VASP supplied the band edges' small steps from the k-mesh to the true extrema, and the spin–orbit shift", "the learned potential was given Y in place of Dy"], "caution": "Some of these results are doubtful; see the notes after them.", "electron_barrier_eV": 0.42, "hole_barrier_eV": 1.16, "hse06_band_gap_eV": 1.57, "interface_energy_J_per_m2": -2.22, "values_are": "means over the cells", "cells_without_a_result": 0, "barrier_standard_error_eV": 0.14, "barrier_standard_error_is": "from the 0.14 eV by which such a contact's cells usually scatter", "chemical_potentials_against_the_elements_eV": {"Al": -0.27, "Sb": -0.27, "Dy": 0.0}, "cells": [{"contact_face": "(0001)", "contact_strains_percent": [2.1, -1.7], "area_angstrom2": 57.3, "formula": "Al24Dy27Sb27", "electron_barrier_eV": 0.42, "hole_barrier_eV": 1.16, "interface_energy_J_per_m2": -2.22, "k_mesh": [4, 4, 1], "largest_force_eV_per_angstrom": 0.078, "relaxation_settled": true, "thickest_mixed_layer_angstrom": 4.9, "contact_atoms": 27, "contact_atoms_over_3.6_angstrom_from_the_semiconductors": 5, "structure_from_the_learned_potential": {"lattice_angstrom": [[4.37, 4.37, 0.0], [-8.74, 4.37, 0.0], [-3.501, -0.938, 40.5]], "species": ["Dy", "Dy", "Dy", "Dy", "Dy", "Sb", "Sb", "Sb", "Dy", "Dy", "Dy", "Al", "Al", "Al", "Dy", "Dy", "Dy", "Sb", "Sb", "Sb", "Al", "Al", "Al", "Sb", "Sb", "Sb", "Al", "Al", "Al", "Sb", "Sb", "Sb", "Al", "Al", "Al", "Sb", "Sb", "Sb", "Al", "Al", "Al", "Sb", "Sb", "Sb", "Al", "Al", "Al", "Sb", "Sb", "Sb", "Al", "Al", "Al", "Sb", "Sb", "Sb", "Al", "Al", "Al", "Dy", "Dy", "Dy", "Dy", "Dy", "Dy", "Sb", "Sb", "Sb", "Dy", "Dy", "Dy", "Dy", "Dy", "Dy", "Dy", "Dy", "Dy", "Dy"], "cartesian_positions_angstrom": [[-6.694, 4.841, -18.333], [-3.512, 5.998, -18.291], [2.412, 4.007, -18.25], [-0.812, 2.906, -18.19], [0.013, 6.493, -18.152], [-8.629, 4.342, -16.094], [-4.422, 4.307, -15.955], [0.12, 4.367, -15.597], [-2.128, 2.138, -14.864], [-6.419, 6.505, -14.834], [-2.153, 6.596, -14.761], [4.231, 4.449, -13.431], [-3.823, 4.275, -13.288], [-6.398, 4.393, -12.559], [-4.315, 6.593, -11.322], [0.064, 2.087, -11.204], [-4.449, 2.278, -11.106], [2.136, 4.376, -10.296], [-2.145, 4.367, -10.27], [-6.549, 4.406, -9.877], [0.011, 4.361, -8.527], [4.19, 4.368, -8.475], [-4.196, 4.375, -8.452], [-4.369, 6.561, -6.962], [-0.011, 2.194, -6.975], [-4.361, 2.165, -6.973], [-2.185, 2.185, -5.408], [-2.185, 6.555, -5.408], [2.185, 2.185, -5.408], [-2.185, 4.37, -3.863], [-6.555, 4.37, -3.863], [2.185, 4.37, -3.863], [0.0, 0.0, -2.318], [0.0, 4.37, -2.318], [-4.37, 4.37, -2.318], [0.0, 2.185, -0.772], [-4.37, 2.185, -0.772], [-4.37, 6.555, -0.772], [-2.185, 6.555, 0.772], [2.185, 2.185, 0.772], [-2.185, 2.185, 0.772], [-6.555, 4.37, 2.318], [2.185, 4.37, 2.318], [-2.185, 4.37, 2.318], [0.0, 4.37, 3.863], [-4.37, 4.37, 3.863], [0.0, 0.0, 3.863], [-4.37, 2.185, 5.408], [-4.37, 6.555, 5.408], [0.0, 2.185, 5.408], [2.185, 2.185, 6.918], [-2.186, 2.188, 6.919], [-2.185, 6.554, 6.919], [-6.544, 4.37, 8.498], [2.184, 4.37, 8.497], [-2.181, 4.37, 8.5], [-0.0, 0.003, 10.266], [-0.006, 4.369, 10.286], [-4.364, 4.378, 10.288], [2.185, 2.186, 10.831], [-2.182, 6.563, 10.838], [-2.189, 2.182, 10.836], [-0.002, 0.004, 13.211], [-4.356, 4.376, 13.234], [-0.011, 4.367, 13.236], [2.175, 2.184, 13.95], [-2.151, 6.621, 13.965], [-2.224, 2.126, 13.96], [-4.378, 2.162, 16.43], [-6.884, 4.654, 16.448], [2.573, 4.021, 16.453], [-0.772, 3.004, 16.555], [-3.543, 5.691, 16.576], [-5.479, 6.297, 19.326], [-1.996, 7.128, 19.446], [0.653, 4.514, 19.39], [-0.21, 1.059, 19.316], [-2.9, 3.622, 19.349]]}, "structure_relaxed_in_r2scan": {"lattice_angstrom": [[4.37, 4.37, 0.0], [-8.74, 4.37, 0.0], [-3.512, -0.914, 40.326]], "species": ["Dy", "Dy", "Dy", "Dy", "Dy", "Sb", "Sb", "Sb", "Dy", "Dy", "Dy", "Al", "Al", "Al", "Dy", "Dy", "Dy", "Sb", "Sb", "Sb", "Al", "Al", "Al", "Sb", "Sb", "Sb", "Al", "Al", "Al", "Sb", "Sb", "Sb", "Al", "Al", "Al", "Sb", "Sb", "Sb", "Al", "Al", "Al", "Sb", "Sb", "Sb", "Al", "Al", "Al", "Sb", "Sb", "Sb", "Al", "Al", "Al", "Sb", "Sb", "Sb", "Al", "Al", "Al", "Dy", "Dy", "Dy", "Dy", "Dy", "Dy", "Sb", "Sb", "Sb", "Dy", "Dy", "Dy", "Dy", "Dy", "Dy", "Dy", "Dy", "Dy", "Dy"], "cartesian_positions_angstrom": [[-6.718, 4.826, -18.31], [-3.512, 5.975, -18.226], [2.433, 4.003, -18.181], [-0.787, 2.874, -18.077], [0.044, 6.47, -18.092], [-8.621, 4.371, -16.006], [-4.497, 4.28, -15.934], [0.104, 4.399, -15.493], [-2.158, 2.181, -14.833], [-6.442, 6.515, -14.767], [-2.178, 6.579, -14.7], [4.126, 4.423, -13.351], [-3.947, 4.312, -13.297], [-6.475, 4.386, -12.54], [-4.313, 6.587, -11.342], [0.119, 2.047, -11.208], [-4.442, 2.33, -11.143], [2.146, 4.377, -10.326], [-2.1, 4.375, -10.312], [-6.54, 4.392, -9.87], [0.028, 4.374, -8.56], [4.194, 4.358, -8.509], [-4.171, 4.383, -8.496], [-4.366, 6.56, -6.956], [-0.014, 2.191, -6.977], [-4.349, 2.179, -6.97], [-2.185, 2.185, -5.408], [-2.185, 6.555, -5.408], [2.185, 2.185, -5.408], [-2.185, 4.37, -3.863], [-6.555, 4.37, -3.863], [2.185, 4.37, -3.863], [0.0, 0.0, -2.318], [0.0, 4.37, -2.318], [-4.37, 4.37, -2.318], [0.0, 2.185, -0.772], [-4.37, 2.185, -0.772], [-4.37, 6.555, -0.772], [-2.185, 6.555, 0.772], [2.185, 2.185, 0.772], [-2.185, 2.185, 0.772], [-6.555, 4.37, 2.318], [2.185, 4.37, 2.318], [-2.185, 4.37, 2.318], [0.0, 4.37, 3.863], [-4.37, 4.37, 3.863], [0.0, 0.0, 3.863], [-4.37, 2.185, 5.408], [-4.37, 6.555, 5.408], [0.0, 2.185, 5.408], [2.185, 2.182, 6.942], [-2.186, 2.182, 6.94], [-2.184, 6.552, 6.94], [-6.55, 4.365, 8.501], [2.182, 4.369, 8.501], [-2.184, 4.366, 8.507], [0.001, -0.002, 10.292], [-0.002, 4.382, 10.302], [-4.362, 4.356, 10.304], [2.187, 2.183, 10.874], [-2.196, 6.558, 10.894], [-2.168, 2.178, 10.896], [0.005, -0.005, 13.21], [-4.31, 4.382, 13.234], [-0.046, 4.34, 13.227], [2.191, 2.184, 13.953], [-2.121, 6.648, 13.988], [-2.228, 2.081, 13.993], [-4.384, 2.191, 16.436], [-6.885, 4.659, 16.411], [2.584, 4.041, 16.434], [-0.802, 3.055, 16.564], [-3.58, 5.719, 16.536], [-5.502, 6.283, 19.241], [-2.022, 7.113, 19.379], [0.619, 4.494, 19.34], [-0.236, 1.047, 19.261], [-2.918, 3.588, 19.312]]}}], "notes_on_the_results": {"notes": ["in cell 1 the two interfaces together are rich in the semiconductor's anions, as the search could choose among a face's endings and add atoms; a real contact with fewer to draw on could have another barrier", "the chemical potentials given are in the middle of the range that the two crystals allow; the search could add or remove atoms at those, as if from a reservoir, and the interface energy includes what that gained; had the two crystals been their only source, with pure elements left over, the same cells would give about −2.1 J/m², or less if those elements reacted in turn", "in its cell the two crystals have mixed, so the interface isn't abrupt: the barrier there is that of the mixed layer found, and not of the contact's own crystal and face, and the interface energy includes the heat of that reaction, as far as this thin cell and short search let it go"]}, "run_times": ["structure search with the learned potential PET-MAD (78 atoms): 502 s on 16 vCPUs (AMD EPYC).", "r²SCAN relaxation in our DFT code (78 atoms): 55 s on 16 vCPUs (AMD EPYC).", "r²SCAN single point in our DFT code (78 atoms): 288 s on 16 vCPUs (AMD EPYC)."]}